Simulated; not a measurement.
{"formula": "Rb2Mg3S4", "space_group": "Ibam", "property": "relaxed structure and formation energy", "method": {"name": "r²SCAN+rVV10", "program": "dft"}, "notes": ["A learned potential took the relaxation's first steps, and DFT finished it. No distortion of lower symmetry was looked for, except any that an order of spins or orbitals brings, so the crystal may be unstable against one.", "The hull is built from a list of measured and predicted phases of these elements, in the same method. Most of those were relaxed by a learned potential and then loosely by DFT, which in a few left the potential's cell as it was.", "A label such as Mg1 counts that element's sites, in the structure's order.", "The formation energy is relative to bcc Rb, hcp Mg and orthorhombic S₈.", "Our list of phases has no other structure of this formula, so none was compared.", "The gap in r²SCAN+rVV10 is typically 20 to 30% too narrow, by our tests."], "values": {"formation_energy_eV_per_atom": -1.604, "energy_above_hull_meV_per_atom": 0, "cohesive_energy_eV_per_atom": 3.76, "band_gap_eV": 3.84, "gap_is_direct": false, "least_direct_gap_eV": 3.97, "density_g_per_cm3": 2.66, "volume_Å3_per_atom": 25.85, "magnetic_order": "none", "dimensions_of_bonding": 3, "is_polar": false, "nearest_neighbours_Å": {"Mg–S": 2.42, "Rb–S": 3.45}, "neighbours": {"Rb": "8 S at 3.45 to 3.73 Å [RbS₈ cube]", "Mg1": "4 S at 2.44 Å [MgS₄ tetrahedron, angles 103 to 116°]", "Mg2": "4 S (2 at 2.42 and 2 at 2.50 Å) [MgS₄ tetrahedron, angles 100 to 131°]", "S": "3 Mg (1 at 2.42, 1 at 2.44 and 1 at 2.50 Å) and 4 Rb at 3.45 to 3.73 Å"}, "shortest_distances_of_other_pairs_Å": {"Mg–Mg": 3.06, "Rb–Rb": 3.9, "Rb–Mg": 3.9}, "lowest_mixture_of_other_formulas": [{"formula": "Rb2MgS2", "space_group": "Ibam", "share_of_atoms": 0.556, "formation_energy_eV_per_atom": -1.518, "structure_is_from": "OQMD"}, {"formula": "MgS", "space_group": "Fm-3m", "share_of_atoms": 0.444, "formation_energy_eV_per_atom": -1.699, "structure_is_from": "the Materials Project"}], "energy_above_that_mixture_meV_per_atom": -6}, "structure": {"cell": {"a": 5.999, "b": 11.263, "c": 13.771}, "sites": [["Rb", "8j", 0.2365, 0.381, 0], ["Mg", "4a", 0, 0, 0.25], ["Mg", "8g", 0, 0.2768, 0.25], ["S", "16k", 0.2172, 0.1347, 0.1481]], "relaxed_in": "r²SCAN+rVV10", "before_relaxation": {"source": "a guess, made by putting other elements into another crystal's structure, and relaxing or resizing it with learned potentials", "space_group": "Ibam", "cell": {"a": 6.025, "b": 11.379, "c": 13.868}, "sites": [["Rb", "8j", 0.24, 0.3815, 0], ["Mg", "4a", 0, 0, 0.25], ["Mg", "8g", 0, 0.2766, 0.25], ["S", "16k", 0.217, 0.1347, 0.1495]]}}, "notes_on_the_results": {"notes": ["Through its 4 S, Mg1 shares edges with 2 Mg, and corners with 4 Mg (Mg–S–Mg 107°). Through its 4 S, Mg2 shares edges with 3 Mg, and corners with 2 Mg (Mg–S–Mg 107°). That count leaves out Rb.", "The relaxed crystal is itself among the listed phases, one built by analogy with a form of Rb₂Zn₃S₄.", "No moments survive from a start with parallel spins.", "The band gap is indirect, from the zone-boundary point k = (0, 0, 1) to Γ. The least direct gap lies at Γ. Here k is in the reciprocal axes of the conventional cell."], "on_the_method": {"known_error": "On compounds with a large volume per atom in our tests, it missed measured formation enthalpies by 0.06 eV per atom and volumes by 1.7% on average. Its competing phases and elements may have used any of our builds. Put on one zero, their energies agreed within 0.13 meV per atom in nine of ten, but about one magnetic run in fifty ended in another state."}}, "run_times": {"relaxation_and_ground_state": ["The learned potential PET-MAD, first guess at the structure, which DFT may not use (18 atoms): 12 s on 4 vCPUs (Intel Xeon).", "r²SCAN+rVV10 single point (18 atoms, 24 k-points, spin-polarised): 15 s on 4 vCPUs (AMD EPYC).", "r²SCAN+rVV10 single point (18 atoms, 128 k-points): 7 s on 16 vCPUs (AMD EPYC).", "r²SCAN+rVV10 relaxation (18 atoms, 24 k-points, 5 steps): 9 s on 16 vCPUs (AMD EPYC).", "r²SCAN+rVV10 single point with band energies, 2 runs (18 atoms, 24 k-points): 6 s (bands at 23 k-points) and 9 s (bands at 58 k-points) on 16 vCPUs (AMD EPYC).", "r²SCAN+rVV10 single point with band energies (18 atoms, 24 k-points, bands at 11 k-points): 12 s on 4 vCPUs (AMD EPYC).", "Together these used 11 vCPU-minutes."]}}